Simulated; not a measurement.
{"formula": "Ba2GaSbO6", "space_group": "Fm-3m", "property": "elastic stiffness", "method": {"name": "r²SCAN, from the stresses under strains of about 1% with the atoms relaxed, at 0 K", "program": "dft", "known_error": "In our tests of r²SCAN on semiconductors and insulators without moments, the bulk modulus was typically 6% from the measured one (167 crystals), and the shear modulus 4%, mostly too high (57)."}, "notes": ["The constants are the independent ones, in Voigt's notation.", "The first three moduli are a polycrystal's, as Hill's means of Reuss's and Voigt's bounds, and they give the sound speeds and the Debye temperature. The hydrostatic bulk modulus is a single crystal's, in the limit of zero pressure. The minimum conductivity is Cahill's estimate of what vibrations alone would carry in the same solid fully disordered, at high temperature, and isn't the crystal's.", "An elastically stable crystal can still have unstable vibrations.", "The values leave out spin–orbit coupling.", "The remaining notes are on the crystal's structure and ground state.", "The gap in r²SCAN is typically 20 to 30% too narrow, by our tests."], "values": {"bulk_modulus_GPa": 159, "shear_modulus_GPa": 90.1, "young_modulus_GPa": 227, "poisson_ratio": 0.26, "elastically_stable": true, "elastic_constants_GPa": {"C11": 232, "C12": 122, "C44": 125}, "density_g_per_cm3": 7.13, "hydrostatic_bulk_modulus_GPa": 159, "bulk_modulus_bounds_GPa": [159, 159], "shear_modulus_bounds_GPa": [83.0, 97.3], "universal_anisotropy_index": 0.86, "bulk_over_shear_modulus": 1.76, "young_moduli_along_x_y_z_GPa": [148, 148, 148], "linear_compressibilities_along_x_y_z_per_TPa": [2.1, 2.1, 2.1], "longitudinal_sound_speed_km_per_s": 6.25, "transverse_sound_speed_km_per_s": 3.55, "mean_sound_speed_km_per_s": 3.95, "debye_temperature_K": 499, "minimum_lattice_thermal_conductivity_W_per_m_K": 1.3}, "structure": {"cell": {"a": 8.059}, "sites": [["Ba", "8c", 0.25, 0.25, 0.25], ["Ga", "4a", 0, 0, 0], ["Sb", "4b", 0.5, 0.5, 0.5], ["O", "24e", 0.2513, 0, 0]], "relaxed_in": "r²SCAN", "starting_structure": "a calculated one from the Alexandria database"}, "ground_state": {"method": "r²SCAN", "program": "dft", "energy_above_hull_meV_per_atom": 0, "magnetic_order": "none"}, "run_times": {"this_property": ["r²SCAN relaxation in a fixed cell for the elastic constants, 2 runs (10 atoms, 5×5×5 k-mesh, 4 steps): 15 s each on 4 vCPUs (AMD EPYC)."]}}